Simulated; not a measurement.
{"formula": "LiEuSiO4", "space_group": "P2_1/c", "property": "band gap", "method": {"name": "HSE06, without phonons or spin–orbit coupling", "program": "dft", "known_error": "We have no test on trivalent europium, whose empty 4f level may set the gap, and in our tests on three chalcogenides of divalent europium, whose gaps start from 4f levels, HSE06 was 1 to 1.5 eV narrower than the measured gap."}, "notes": ["The least direct gap is taken within one spin.", "HSE06 with spin–orbit coupling isn't set up here for magnets.", "Spin–orbit coupling, which is left out, splits a partly filled f shell, and may change this gap markedly.", "Coordinates of k are in the reciprocal axes of the conventional cell.", "The remaining notes are on the crystal's structure and ground state.", "r²SCAN puts Eu's filled 4f levels too high, which narrows the gap of a compound of divalent Eu or closes it, and its volume can be 5% too small. It also binds trivalent Eu too weakly, by about 0.6 eV for each Eu atom beyond its usual error, in our test against measurement.", "r²SCAN can choose the wrong magnetic order, or give one to a crystal that really has none."], "caution": "The crystal's structure or ground state is in some doubt; see the notes after the results.", "values": {"band_gap_eV": 3.55, "gap_type": "indirect", "valence_top_at": "Γ", "conduction_bottom_at": "zone-boundary point k = (0.5, 0.5, 0)", "least_direct_gap_eV": 3.64, "least_direct_gap_at": "Γ", "band_gap_with_spin_orbit_eV": null}, "structure": {"cell": {"a": 5.488, "b": 6.252, "c": 10.972, "beta": 112.92}, "sites": [["Li", "4e", 0.0729, 0.1341, 0.4289], ["Eu", "4e", 0.449, 0.6211, 0.6501], ["Si", "4e", 0.0899, 0.6521, 0.3577], ["O", "4e", 0.1759, 0.6624, 0.9709], ["O", "4e", 0.2195, 0.0673, 0.9429], ["O", "4e", 0.2313, 0.6609, 0.251], ["O", "4e", 0.229, 0.1399, 0.2218]], "relaxed_in": "r²SCAN", "starting_structure": "a guess, made by putting other elements into another crystal's structure, and relaxing or resizing it with learned potentials"}, "ground_state": {"method": "r²SCAN", "program": "dft", "energy_above_hull_meV_per_atom": 5, "band_gap_eV": 0.67, "magnetic_order": "ferromagnetic", "kind_of_order_is_decided_in_this_method": false}, "notes_on_the_results": {"notes": ["Both edges belong to the majority spin.", "The remaining notes are on the crystal's structure and ground state.", "Learned potentials relaxed some other structures of this formula and put them higher, and DFT didn't calculate them, so one may still be lower.", "Its Eu has a moment of about 6 μB, which marks it as trivalent, or nearly so. The real trivalent ion has no moment in its ground state, since its orbital moment, which is left out here, cancels its spin. r²SCAN also puts its one empty majority-spin 4f level at or just above the Fermi level, which closes any real gap or makes it far too narrow.", "The magnetic order is undecided, since the lowest states are too close to rank with confidence.", "The gap depends on the order: in r²SCAN and on the same k-points, another state, with opposed spins and no net moment, has a gap that is 0.05 eV wider."]}, "run_times": {"this_property": ["HSE06 single point with band energies (28 atoms, 24 k-points, bands at 9 k-points, spin-polarised): 2.9 min on 16 vCPUs (Intel Xeon)."]}}